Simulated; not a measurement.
{"step": "Si–Si + NH₃ → Si–NH₂ + H–Si", "site": "a vacancy of O", "place": "0.3 Å into the Si₀.₇₅Ge₀.₂₅ from interface 1, the upper (001) face of Si₀.₇₅Ge₀.₂₅ under SiO₂", "stack": "HfO₂/SiO₂ on Si₀.₇₅Ge₀.₂₅(001)", "series": ["the reactions of one O vacancy (at O99, a vacancy of O) in a stack of HfO₂/SiO₂ on Si₀.₇₅Ge₀.₂₅(001), by the reagent", "Si–Si + NH₃ → Si–NH₂ + H–Si, at the vacancy that O99 leaves in a stack of HfO₂/SiO₂ on Si(001), and in stacks of the same bonding, by the channel's share of Ge"], "model": "The clean cell has 289 atoms and is 10.9 × 10.9 Å in the plane. It repeats 16 Å of Si₀.₇₅Ge₀.₂₅, 6 Å of amorphous SiO₂, 10 Å of amorphous HfO₂ and 6 Å of amorphous SiO₂, with no vacuum. The cell is a periodic stack of 16 Å of Si₀.₇₅Ge₀.₂₅(001), at Si's r²SCAN lattice in the plane, and 10 Å of amorphous HfO₂, of about 9.5 g/cm³, with 6 Å of amorphous SiO₂ between them on each side. The alloy is ordered, and its outermost plane on each face is all Si. The channel's two faces have 24 Si–O and 4 Si–H bonds, and 2 Si–Si between their own atoms. The film has just enough oxygen to close every shell. The learned potentials NEP89 and PET-MAD melted the film and cooled it over about 160 ps, with restraints that kept the faces' chosen bonds, the layers and a small dipole, and kept it from crystallising. It was chosen from several such quenches for a clean gap and a weak field in the channel, in r²SCAN, as HfO₂/SiO₂ on Si(001), whose elements were then changed. r²SCAN made and undid 12 defects in it, to let it settle, and relaxed its atoms and its period. A real interface has many local structures, and this is only one model.", "method": "Plane-wave PAW DFT in our DFT code, with waves that fade out about a cutoff of 510 eV and end at 561, the one k-point (¼, ¼, ¼) and 0.01 eV of Gaussian smearing. A model of springs sketched routes for this step, with its possible partners and the sides from which they meet. A learned potential followed those, and proposed 4 routes. The meta-GGA r²SCAN took a single point at each one's top, and relaxed the ends of each, with all atoms free in a fixed lattice. It ran a climbing-image nudged elastic band of five inner images on 2 of them, and the one with about the lowest top is given, with a preference for the named bonds and for low ends. The screened hybrid HSE06 then relaxed that route's ends and band again. The values in the double range-separated hybrid HISS are single points on HSE06's structures. The values in r²SCAN+rVV10 and the GGA RPBE are single points on r²SCAN's structures. The periodic images of each stage's fitted dipole are removed by this study's own model of layered dielectrics. Every functional's start, top and end were solved with a search for lower electronic states. This is one step at one site of one model, and another mechanism can be lower. The energies have no vibrations, tunnelling or temperature.", "known_errors": "Against 10 measured activation energies of H₂'s reaction with dangling bonds and of the H's loss, with zero-point terms, HSE06 was 0.35 eV off on average (16% of their size). That missed our marks, but beat predicting no change between like cases. The others' mean misses were: HISS 0.36 eV (17%), r²SCAN 0.39 eV (18%). At the Si and Ge of a channel, its barriers counted from H₂ in the gas were on average 0.33 eV too low (21%), and its energies to free an H atom 0.48 eV too high (18%). Some of the measured barriers count from H₂ dissolved in the oxide, which could move that first error by 0.1 eV (6%) either way. Those are all in Si, SiGe, SiC or SiO₂, and no other material's, passivant's or step's energy was checked. In 162 cases drawn at random, a wider search from another seed found a top over 0.1 eV lower in r²SCAN for 11, by up to 1.05 eV (65% of its barrier). In 124 cases, VASP's r²SCAN barrier on the same structures differed by 0.01 eV on average (0.9%). A site alone was relaxed once from the clean stack's structure, with no search for lower forms. ", "notes": ["In HSE06 the molecule starts bonded to Hf140, 1.68 eV under the separated parts, so the barrier from the start includes freeing it from there."], "conventions": "The reaction energy is the end's less the start's. Each is this route's own local minimum, with the reactants or the products side by side, and their lowest form can lie well under it. Atoms keep their numbers in the clean stack, but for added ones and the site's own H, which follow those, and z runs across the layers. Each near atom is given in one periodic image, so a bond may cross the cell's edge. An IAO charge is an atom's charge in our DFT code's intrinsic atomic orbitals.", "bonds_in_HSE06": {"broken": ["Si95–Si96", "Hf140–N290", "N290–H293"], "formed": ["Si95–H293", "Si96–N290"]}, "barrier_eV": {"HSE06": 3.82, "HISS": 4.03, "r²SCAN": 3.75, "r²SCAN+rVV10": 3.76, "RPBE": 3.77}, "reverse_barrier_eV": {"HSE06": 1.36, "HISS": 1.55, "r²SCAN": 1.35, "r²SCAN+rVV10": 1.34, "RPBE": 1.23}, "reaction_energy_eV": {"HSE06": 2.46, "HISS": 2.48, "r²SCAN": 2.4, "r²SCAN+rVV10": 2.42, "RPBE": 2.55}, "eV over the neutral site alone and NH₃ in the gas": {"start": {"HSE06": -1.68, "HISS": -1.8, "r²SCAN": -1.87, "r²SCAN+rVV10": -2.12, "RPBE": -1.24}, "top": {"HSE06": 2.14, "HISS": 2.23, "r²SCAN": 1.88, "r²SCAN+rVV10": 1.64, "RPBE": 2.53}, "end": {"HSE06": 0.78, "HISS": 0.68, "r²SCAN": 0.53, "r²SCAN+rVV10": 0.3, "RPBE": 1.31}}, "agreement_of_the_functionals": {"spread_of_the_barrier": "0.28 eV, or 7% of HSE06's barrier", "all_give_the_reaction_energy_one_sign": true}, "paths": {"HSE06": {"distance_along_it_angstrom": [0.0, 1.96, 3.85, 5.26, 7.26, 8.8, 10.33], "uncorrected_energy_eV": [0.0, 0.0, 0.4, 1.51, 1.82, 3.81, 2.45], "lengths_angstrom": {"Si95–Si96": [2.5, 2.5, 2.51, 2.49, 2.54, 3.2, 3.37], "Si95–H293": [4.58, 5.01, 4.01, 3.64, 2.62, 1.72, 1.52], "Si96–N290": [5.03, 4.9, 4.15, 3.12, 2.08, 1.84, 1.77], "Hf140–N290": [2.3, 2.28, 2.53, 3.69, 4.37, 4.58, 4.73], "N290–H293": [1.01, 1.02, 1.02, 1.01, 1.01, 1.34, 2.3]}}, "r²SCAN": {"distance_along_it_angstrom": [0.0, 1.46, 3.32, 4.35, 6.09, 7.86, 9.37], "uncorrected_energy_eV": [0.0, 0.04, 0.59, 1.49, 1.71, 3.74, 2.39], "lengths_angstrom": {"Si95–Si96": [2.5, 2.5, 2.51, 2.49, 2.51, 3.14, 3.32], "Si95–H293": [4.63, 4.57, 3.85, 3.68, 2.82, 1.72, 1.55], "Si96–N290": [5.0, 4.69, 3.96, 3.15, 2.16, 1.86, 1.78], "Hf140–N290": [2.29, 2.3, 2.64, 3.66, 4.26, 4.55, 4.7], "N290–H293": [1.02, 1.02, 1.02, 1.01, 1.01, 1.36, 2.31]}}}, "hydrogen's_vibrations_in_r²SCAN": {"moving_atoms_with_all_others_held": ["H293"], "harmonic_modes_per_cm": {"start": [980, 1209, 3399], "top": ["1279i", 1075, 1341], "end": [635, 1001, 1751]}, "zero_point_energy_to_add_eV": {"barrier": {"H": -0.197, "D": -0.139}, "reverse_barrier": {"H": -0.06, "D": -0.043}, "reaction_energy": {"H": -0.136, "D": -0.096}}}, "rates": {"about": "Estimates as (kT/h) exp(−barrier/kT), with any zero-point term above, and with no entropy or tunnelling. They are for atoms that already lie as at that end, so the supply of a reactant isn't in them. A barrier under 0.15 eV has none, nor has a path with no top between its ends, or an end that is held or that lies over a dip. The isotope ratio is from the harmonic partition functions of the modes above. An error of 0.1 eV is a factor of 18 at 125 °C, and of 6 at 400 °C.", "forward at 125 °C": {"log10_per_second": {"HSE06": -32.9, "HISS": -35.6, "r²SCAN": -32.1, "r²SCAN+rVV10": -32.2, "RPBE": -32.3}, "spread_in_decades": 3.5, "rate_over_that_with_D_for_every_moving_H": 5.5}, "forward at 400 °C": {"log10_per_second": {"HSE06": -14.0, "HISS": -15.6, "r²SCAN": -13.5, "r²SCAN+rVV10": -13.5, "RPBE": -13.6}, "spread_in_decades": 2.1, "rate_over_that_with_D_for_every_moving_H": 2.8}, "reverse at 125 °C": {"log10_per_second": {"HSE06": -3.5, "HISS": -5.9, "r²SCAN": -3.4, "r²SCAN+rVV10": -3.3, "RPBE": -1.9}, "spread_in_decades": 4.0, "rate_over_that_with_D_for_every_moving_H": 1.9}, "reverse at 400 °C": {"log10_per_second": {"HSE06": 3.4, "HISS": 2.0, "r²SCAN": 3.5, "r²SCAN+rVV10": 3.6, "RPBE": 4.4}, "spread_in_decades": 2.4, "rate_over_that_with_D_for_every_moving_H": 1.6}}, "electrons_in_HSE06": {"gap of Si₀.₇₅Ge₀.₂₅, eV": 0.91, "start": {"iao_charges": {"N290": -0.78, "H291": 0.34, "H292": 0.34, "H293": 0.34, "Si96": 0.57, "Si95": 0.55}}, "top": {"iao_charges": {"N290": -0.83, "H291": 0.32, "H292": 0.31, "H293": 0.13, "Si96": 0.91, "Si95": 0.42}, "localised orbitals over the valence edge of Si₀.₇₅Ge₀.₂₅": [{"eV": -0.65, "spin": "both", "filling": 1.0, "largest_shares": {"Si95": 0.08, "H293": 0.07, "Si84": 0.05, "Si88": 0.05}}]}, "end": {"iao_charges": {"N290": -0.95, "H291": 0.31, "H292": 0.29, "H293": -0.17, "Si96": 0.99, "Si95": 0.73}}}, "ends_in_HSE06": {"start": [{"atom": "N290", "bonds_angstrom": {"H293": 1.014, "H292": 1.015, "H291": 1.018, "Hf140": 2.296}, "bond_angles_degrees": [107.0, 107.0, 107.4, 110.9, 111.5, 112.8]}, {"atom": "H291", "bonds_angstrom": {"N290": 1.018}}, {"atom": "H292", "bonds_angstrom": {"N290": 1.015}}, {"atom": "H293", "bonds_angstrom": {"N290": 1.014}}, {"atom": "Si96", "bonds_angstrom": {"O107": 1.674, "Si88": 2.375, "Ge87": 2.46, "Si95": 2.496}, "bond_angles_degrees": [98.3, 101.9, 106.7, 111.7, 114.7, 121.6]}, {"atom": "Si95", "bonds_angstrom": {"O106": 1.657, "Si84": 2.377, "Si85": 2.406, "Si96": 2.496}, "bond_angles_degrees": [103.4, 103.6, 108.4, 110.9, 111.3, 119.4]}], "end": [{"atom": "N290", "bonds_angstrom": {"H292": 1.013, "H291": 1.017, "Si96": 1.766}, "bond_angles_degrees": [107.2, 109.5, 117.0]}, {"atom": "H291", "bonds_angstrom": {"N290": 1.017}}, {"atom": "H292", "bonds_angstrom": {"N290": 1.013}}, {"atom": "H293", "bonds_angstrom": {"Si95": 1.525}}, {"atom": "Si96", "bonds_angstrom": {"O107": 1.662, "N290": 1.766, "Ge87": 2.455, "Si88": 2.497}, "bond_angles_degrees": [87.8, 95.9, 97.4, 99.8, 138.5, 149.3]}, {"atom": "Si95", "bonds_angstrom": {"H293": 1.525, "O106": 1.637, "Si84": 2.333, "Si85": 2.346}, "bond_angles_degrees": [88.6, 106.0, 107.7, 110.1, 116.8, 123.4]}]}, "near_atoms_in_HSE06_angstrom": {"start": {"H293": [-1.88, 0.01, 3.48], "N290": [-1.44, 0.92, 3.43], "Si95": [-0.16, -1.32, -0.55], "H292": [-0.81, 0.89, 2.63], "Si96": [1.75, 0.28, -0.41], "H291": [-2.16, 1.6, 3.21], "O106": [-0.82, -1.61, 0.94], "Si84": [-1.96, -0.39, -1.78], "Ge87": [0.74, 2.14, -1.66], "O107": [2.37, 0.49, 1.13], "Si92": [-3.03, 1.46, -0.65], "Si93": [-1.22, 3.1, -0.62], "Ge79": [-0.6, 0.88, -3.3], "Si160": [-0.8, -2.6, 2.22], "H104": [-0.97, 3.52, 0.79], "Si88": [3.4, -0.49, -1.93], "Si85": [0.75, -3.16, -1.81], "O169": [-0.22, -1.8, 3.48], "O103": [-3.85, 1.37, 0.82], "Ge80": [2.07, -1.86, -3.36], "O220": [0.31, -3.72, 1.91], "Si175": [3.43, 0.13, 2.33], "O129": [3.84, -1.42, 2.18], "O97": [3.57, -3.23, -0.22], "O236": [-2.32, -3.03, 2.64], "O242": [2.71, 0.39, 3.78], "O201": [0.45, 2.84, 4.14], "Si94": [2.47, -4.35, -0.69], "Si91": [4.64, -2.09, -0.79], "Si76": [-3.25, -1.77, -3.27], "O101": [-3.16, -4.01, 0.53], "Si282": [0.13, -2.17, 5.02], "Si275": [-5.07, 2.09, 1.63], "Hf140": [-0.33, 1.48, 5.36], "O139": [0.07, -0.69, 5.7], "O214": [-4.36, 2.99, 2.79], "O173": [-2.1, 0.91, 6.21], "O143": [-2.99, -1.55, 5.84], "Si254": [-4.18, 4.37, 3.66], "Si135": [-3.25, -0.15, 6.6], "O241": [-3.32, 4.12, 4.99]}, "top, those over 0.1 Å from the start": {"H293": [0.0, 0.0, 0.0], "N290": [0.44, 0.77, 1.01], "Si95": [-0.41, -1.54, -0.65], "H292": [0.45, 0.14, 1.81], "Si96": [1.87, 0.65, -0.15], "H291": [0.22, 1.71, 1.33], "O106": [-0.97, -1.96, 0.85], "Si84": [-2.1, -0.47, -1.86], "O107": [3.0, 0.75, 1.07], "Si160": [-0.89, -2.68, 2.27], "Si88": [3.27, -0.47, -1.83], "Si85": [0.69, -3.22, -1.89], "O169": [-0.27, -1.72, 3.43], "O103": [-3.72, 1.33, 0.81], "O220": [0.23, -3.83, 2.2], "Si175": [3.72, 0.18, 2.4], "O236": [-2.4, -3.06, 2.75], "O242": [2.86, 0.44, 3.79], "O201": [0.46, 2.71, 4.13], "Si76": [-3.38, -1.79, -3.34], "Si275": [-4.87, 2.05, 1.7], "Hf140": [-0.23, 1.47, 5.49], "O214": [-4.16, 2.97, 2.82], "O173": [-2.08, 0.9, 6.03]}, "end, those over 0.1 Å from the start": {"H293": [0.83, -0.9, -0.66], "N290": [0.32, 0.79, 0.82], "Si95": [-0.47, -1.7, -0.7], "H292": [0.16, 0.04, 1.49], "Si96": [1.8, 0.73, -0.13], "H291": [0.28, 1.66, 1.34], "O106": [-0.93, -1.89, 0.86], "Si84": [-2.05, -0.43, -1.85], "Ge87": [0.75, 2.27, -1.72], "O107": [2.92, 0.78, 1.1], "Si160": [-0.87, -2.68, 2.26], "H104": [-1.03, 3.57, 0.72], "Si88": [3.23, -0.44, -1.81], "Si85": [0.66, -3.35, -1.93], "O103": [-3.72, 1.33, 0.82], "Ge80": [1.99, -1.86, -3.3], "O220": [0.25, -3.82, 2.12], "Si175": [3.68, 0.2, 2.4], "O97": [3.45, -3.23, -0.24], "O236": [-2.39, -3.05, 2.72], "O242": [2.85, 0.45, 3.8], "O201": [0.47, 2.73, 4.14], "Si91": [4.52, -2.07, -0.79], "Si76": [-3.35, -1.78, -3.31], "Si275": [-4.89, 2.06, 1.7], "Hf140": [-0.23, 1.47, 5.47], "O214": [-4.18, 2.98, 2.82], "O173": [-2.07, 0.9, 6.04]}}, "other_routes_in_r²SCAN": ["Its top lies 0.03 eV under the given one's, and in it Si92–N290 also forms, Si95–H293 also forms and Si95–N290 doesn't change as named."], "run_times": ["r²SCAN relaxation in our DFT code (289 atoms): 197 s on 16 vCPUs (AMD EPYC).", "r²SCAN single point with a search for lower states in our DFT code, 2 runs (288 to 289 atoms): 242 to 673 s each on 32 vCPUs (AMD EPYC, Intel Xeon).", "sketches of the reaction's routes from a model of springs: 5 s on 2 vCPUs (AMD EPYC).", "searches for saddles and their ends with a learned potential, and not DFT (292 atoms): 118 s on one shared H100.", "r²SCAN single point in our DFT code, 4 runs (292 atoms): 127 to 614 s each on 16 vCPUs (AMD EPYC, Intel Xeon).", "r²SCAN relaxation of a reaction's end in our DFT code, 9 runs (288 to 292 atoms): 209 to 646 s each on 16 vCPUs (AMD EPYC, Intel Xeon).", "r²SCAN elastic band in our DFT code, 2 runs (292 atoms): 2,021 to 2,207 s each on 32 vCPUs (AMD EPYC 9755, Intel Xeon).", "r²SCAN single point with a search for lower states in our DFT code, 3 runs (292 atoms): 27 to 32 s each on one H100.", "HSE06 relaxation in our DFT code (289 atoms): 642 s on 32 vCPUs (AMD EPYC).", "HSE06 single point with a search for lower states in our DFT code (289 atoms): 87 s on one H200.", "HSE06 relaxation of a reaction's end in our DFT code, 3 runs (288 to 292 atoms): 23 to 29 s each on one H100.", "HSE06 elastic band in our DFT code (292 atoms): 230 s on one H100.", "HSE06 single point with a search for lower states in our DFT code, 4 runs (288 to 292 atoms): 81 to 90 s each on one H100.", "HISS single point with a search for lower states in our DFT code, 5 runs (288 to 292 atoms): 98 to 114 s each on one H100.", "RPBE single point with a search for lower states in our DFT code, 2 runs (292 atoms): 15 to 17 s each on one H100.", "RPBE single point with a search for lower states in our DFT code, 3 runs (288 to 292 atoms): 91 to 889 s each on 32 vCPUs (AMD EPYC, Intel Xeon).", "r²SCAN+rVV10 single point with a search for lower states in our DFT code, 2 runs (292 atoms): 22 to 24 s each on one H100.", "r²SCAN+rVV10 single point with a search for lower states in our DFT code, 3 runs (288 to 292 atoms): 119 to 289 s each on 32 vCPUs (AMD EPYC, AMD EPYC 9755, Intel Xeon).", "r²SCAN displacements of hydrogen in our DFT code, 3 runs (292 atoms): 657 to 696 s each on 16 vCPUs (AMD EPYC 9755, Intel Xeon)."]}